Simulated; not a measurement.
{"formula": "Ba3Ga3TaSi2O14", "space_group": "P321", "property": "Seebeck coefficient against doping and temperature", "of": {"carriers": "electrons"}, "method": {"name": "Boltzmann equation at a constant relaxation time, on r²SCAN's bands with spin–orbit coupling", "program": "The DFT code and BoltzTraP2 26.3.1"}, "notes": ["BoltzTraP2 interpolated the bands from 42 k-points that symmetry leaves distinct, and misses further points near the edges by about 3 meV.", "Each mass is that of one parabolic band with as many electrons and the same conductivity or Seebeck coefficient.", "The values without an axis are for grains of all orientations side by side.", "While one sign of carrier conducts, the coefficient depends on how the relaxation time changes with energy, and not on its length. The second set of values has scattering in proportion to the density of states, which in doped crystals missed measurements by more, nearly always falling short, and sometimes had the wrong sign.", "Doping only moves the Fermi level in the static crystal's bands, which is crude at 10²¹ per cm³. Phonon drag and polarons are left out, and whether the crystal can be so doped or so heated isn't calculated.", "The remaining notes are on the crystal's structure and ground state.", "In a wide-gap oxide of Ti, V, Nb, Ta, Mo or W, the gap in r²SCAN is typically 0 to 15% below the measured edge of absorption, by our tests."], "caution": "Some of these results are doubtful; see the notes after them.", "structure": {"cell": {"a": 8.538, "c": 5.195}, "sites": [["Ba", "3e", 0.4311, 0, 0], ["Ga", "3f", 0.7441, 0, 0.5], ["Ta", "1a", 0, 0, 0], ["Si", "2d", "1/3", "2/3", 0.4808], ["O", "2d", "1/3", "2/3", 0.7878], ["O", "6g", 0.1074, 0.2171, 0.7741], ["O", "6g", 0.176, 0.7014, 0.3553]], "relaxed_in": "r²SCAN", "starting_structure": "a measured one from the Crystallography Open Database"}, "values": {"net_doping_per_cm3": [1e+18, 1e+19, 1e+20, 1e+21], "seebeck_coefficient_microvolt_per_K": {"300 K": [-457, -263, -106, -38], "600 K": [-567, -371, -191, -71], "900 K": [-636, -439, -250, -94]}, "seebeck_coefficient_with_scattering_by_density_of_states_microvolt_per_K": {"300 K": [-395, -204, -51, -30], "600 K": [-488, -292, -111, -16], "900 K": [-552, -354, -165, -27]}, "seebeck_coefficient_by_axis_microvolt_per_K": {"a": {"300 K": [-447, -253, -88, 38], "600 K": [-530, -332, -144, 22], "900 K": [-578, -380, -185, -5]}, "c": {"300 K": [-464, -271, -117, -48], "600 K": [-588, -392, -214, -84], "900 K": [-660, -462, -272, -107]}}, "conductivity_over_relaxation_time_1e18_per_ohm_m_s": {"300 K": [0.039, 0.38, 3.4, 20], "600 K": [0.032, 0.32, 2.9, 18], "900 K": [0.025, 0.25, 2.3, 16]}, "conductivity_over_relaxation_time_by_axis_1e18_per_ohm_m_s": {"a": {"300 K": [0.025, 0.24, 2.0, 3.4], "600 K": [0.017, 0.17, 1.4, 3.3], "900 K": [0.011, 0.11, 0.91, 3.0]}, "c": {"300 K": [0.067, 0.66, 6.3, 53], "600 K": [0.061, 0.61, 5.9, 47], "900 K": [0.053, 0.53, 5.2, 41]}}, "fermi_level_above_the_conduction_band_bottom_eV": {"300 K": [-0.07, -0.01, 0.09, 0.29], "600 K": [-0.21, -0.09, 0.05, 0.27], "900 K": [-0.38, -0.2, -0.01, 0.24]}, "conductivity_mass_in_electron_masses": {"300 K": [0.73, 0.74, 0.83, 1.4], "600 K": [0.89, 0.89, 0.98, 1.6], "900 K": [1.1, 1.1, 1.2, 1.8]}, "seebeck_mass_in_electron_masses": {"300 K": [0.75, 0.76, 0.83, 1.3], "600 K": [0.88, 0.89, 0.96, 1.2], "900 K": [1.0, 1.0, 1.0, 1.1]}, "highest_power_factor_over_relaxation_time_1e10_W_per_m_K2_s": {"300 K": 4.0, "600 K": 12, "900 K": 18}, "doping_at_that_power_factor_per_cm3": {"300 K": 5e+20, "600 K": 3e+20, "900 K": 4e+20}, "seebeck_coefficient_at_that_power_factor_microvolt_per_K": {"300 K": -56, "600 K": -124, "900 K": -159}, "with_a_coefficient_of_at_least_100_microvolt_per_K": {"highest_power_factor_over_relaxation_time_1e10_W_per_m_K2_s": {"300 K": 3.8}, "doping_at_that_power_factor_per_cm3": {"300 K": 8e+19}, "seebeck_coefficient_at_that_power_factor_microvolt_per_K": {"300 K": -120}}, "gap_of_these_bands_eV": 4.5}, "ground_state": {"method": "r²SCAN", "program": "dft", "energy_above_hull_meV_per_atom": 0, "magnetic_order": "none"}, "notes_on_the_results": {"notes": ["The bands have a gap of 4.50 eV, against a gap of 4.51 eV without spin–orbit coupling.", "Within 0.3 eV of their bottom, the conduction bands have minima at Γ (one valley).", "The highest power factor is sought among the dopings of 10¹⁷ to 10²¹ per cm³ that give the coefficient the carriers' own sign, and leave the Fermi level within 0.5 eV of the gap. At 300 K its coefficient is under 100 μV/K in size, so the carriers' own conduction of heat would leave a poor thermoelectric."], "on_the_method": {"known_error": "In our only tests with gaps over 1 eV in r²SCAN, on three oxides and TiCoSb, whose gaps reach 2.2 eV, it fell short of all 14 measured coefficients, typically by a third."}}, "run_times": {"this_property": ["r²SCAN+SOC single point with band energies, 2 runs (23 atoms, 36 k-points): 48 s (bands at 24 k-points) and 57 s (bands at 50 k-points) on 16 vCPUs (AMD EPYC).", "BoltzTraP2, band interpolation and Boltzmann transport (23 atoms, 32 bands, 42 irreducible k-points): 10 s on 4 vCPUs (AMD EPYC).", "BoltzTraP2, band interpolation and search for valleys (23 atoms, 32 bands, 42 irreducible k-points): 3 s on 4 vCPUs (AMD EPYC).", "Together these used 29 vCPU-minutes."]}}